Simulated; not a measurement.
{"formula": "CrCm2SbO7", "space_group": "Imma", "property": "magnetic ordering temperature, exchange couplings and magnons", "method": {"name": "r²SCAN+U (U = 1 eV on Cr) fit to collinear orders' energies, with a classical Monte Carlo", "program": "The DFT code and UppASD 6.0.2", "known_error": "On oxides and fluorides with a U it was mostly too low, and came within a quarter of the measured ordering temperature for 7 of 9 in our first test but only 1 of 11 in a second, where it gave 0.1 to 2 times the measured one, and it was far too high for a ferromagnetic iodide."}, "notes": ["These values belong to the calculated collinear order, which may well not be the real one, and another order would have others.", "The couplings are from the energies of collinear orders, with the relaxed crystal held. 11 runs were made, in cells of up to 22 atoms. The k-meshes have 27 points.", "The Curie–Weiss temperature is much rougher than an ordering temperature, and can have the wrong sign where couplings compete.", "With a U the couplings and magnons may still be too strong. Classical spins order too low, which can hide that in the temperature.", "An element's sites are numbered as they come in the structure.", "The remaining notes are on the crystal's structure and ground state.", "Nearly all the compounds of Cm from which the hull is built are copies of like elements' compounds, so a missing competing phase is likelier than usual.", "In our tests on oxides, the gap in r²SCAN with a U missed measured ones by 0.5 eV on average, and was about as often too wide as too narrow.", "r²SCAN+U can choose the wrong magnetic order, or give one to a crystal that really has none."], "caution": "The crystal's structure or ground state is in some doubt; see the notes after the results.", "values": {"curie_temperature_K": null}, "structure": {"cell": {"a": 7.341, "b": 7.38, "c": 10.346}, "sites": [["Cr", "4c", 0.25, 0.25, 0.25], ["Cm", "4a", 0, 0, 0], ["Cm", "4d", 0.25, 0.25, 0.75], ["Sb", "4b", 0, 0, 0.5], ["O", "4e", 0, 0.25, 0.166], ["O", "4e", 0, 0.25, 0.5765], ["O", "4e", 0, 0.25, 0.8728], ["O", "16j", 0.1993, 0.0427, 0.3746]], "relaxed_in": "r²SCAN+U (U = 1 eV on Cr)", "starting_structure": "a guess, made by putting other elements into another crystal's structure, with its cell estimated from like compounds, by learned potentials and a fit to DFT's volumes"}, "ground_state": {"method": "r²SCAN+U", "program": "dft", "energy_above_hull_meV_per_atom": 2, "magnetic_order": "ferrimagnetic"}, "notes_on_the_results": {"notes": ["Because of the f moments of Cm, none of the figures below is given as a value.", "They are fitted to E = −Σ J e·e over pairs of unit vectors, so a positive J favours parallel spins. There are 7 couplings, out to 5.2 Å, which take in those of longer bonds. The fit misses the energies by 0.01 meV per spin, where those energies span 17 meV per spin. The spins are Cr 3.0, Cm1 7.0 and Cm2 7.0 μB, by the orders' net moments. Spin–orbit coupling is left out, and the functional describes the f moments of Cm badly, so what follows may be far from the truth.", "The chief couplings in meV, each with the first atom's number of such neighbours and how their spins lie: Cr–Cm1 +0.48 (4 at 3.67 Å, half opposed); Cm1–Cm2 −5.68 (4 at 3.67 Å, half opposed); Cr–Cr +3.75 (2 at 3.67 Å, parallel); Cm2–Cm2 −6.45 (2 at 3.67 Å, opposed); Cr–Cm2 +0.55 (2 at 3.69 Å, half opposed), −0.02 (2 at 5.17 Å, half opposed); Cm1–Cm1 −5.49 (2 at 3.69 Å, opposed).", "All of one atom's couplings add up to: Cr +7.50, Cm1 +11.0, Cm2 +12.9 meV. In such a sum each counts as positive where it favours this order. In the model, parallel spins lie 15 meV per spin above this order, with the structure held.", "Cooled in UppASD, the model ends in a spiral or canted state, 0.34 meV per spin below this order. That gain is 6.1% of the cooled state's energy. In that state the Cm1–Cm2 pairs at 3.67 Å that are parallel in this order have a mean cosine of −0.24, and the Cm1–Cm2 pairs at 3.67 Å that are opposed in this order have a mean cosine of −0.23.", "In a classical Monte Carlo (UppASD) the cooled state orders at 9.3 K, against 50 K in mean field. That state isn't the collinear order that was calculated. Many other orders have almost the same energy, and the order in which the simulated sample began may only be frozen in, so the Monte Carlo's figure is an upper bound. The Curie–Weiss temperature is −116 K for these classical spins. In a ferrimagnet the Curie–Weiss temperature describes only the susceptibility far above the transition, and says little about the transition itself.", "With the same couplings, quantum spins that all had one S would have mean-field and Curie–Weiss temperatures (S + 1)/S times as large as these classical ones. But the model's moments differ in size, and if the real spins do too, no such factor holds.", "The remaining notes are on the crystal's structure and ground state.", "In rougher runs, whose k-points may differ, another magnetic order lies only 2.6 meV per Cr or Cm atom above the one that is given, and has a gap in r²SCAN+U that is about 0.4 eV wider."]}, "run_times": {"this_property": ["r²SCAN+U single point, 4 runs (22 atoms, 3×3×3 k-mesh, spin-polarised): 18 to 46 s each on 16 vCPUs (Intel Xeon), summing to 2.2 min.", "r²SCAN+U single point, 7 runs (22 atoms, 3×3×3 k-mesh, spin-polarised): 87 s to 1.9 min each on 4 vCPUs (Intel Xeon), summing to 11 min.", "UppASD, classical Heisenberg Monte Carlo temperature scan with the model's ground state (6 spins and 30 couplings per cell, supercells of some thousands of spins): 41 s on 16 vCPUs (AMD EPYC).", "Together these used 92 vCPU-minutes."]}}